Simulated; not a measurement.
{"formula": "C8H4Br3N", "space_group": "P2_1/c", "property": "electric field gradients and quadrupole couplings", "method": {"name": "r²SCAN+rVV10", "program": "dft", "known_error": "In our tests on 74 crystals, 83 quadrupole couplings of various elements lay typically 10% from the measured ones, and within 25% four times in five, though small ones can be far off."}, "notes": ["The gradients are for atoms at rest. Vzz is the tensor's principal value of largest size. A coupling is the size of eQVzz/h, for the isotope's tabulated quadrupole moment Q (Stone, IAEA, INDC(NDS)-0833, 2021). A site's number counts its element's sites in the structure's order.", "Our tests had no ²H, and no ¹⁴N in a molecule. Where water or a CH₃, NH₃ or NH₄ group turns, a measured coupling is an average, and can be far smaller.", "The remaining notes are on the crystal's structure and ground state.", "In a crystal of molecules, the gap in r²SCAN+rVV10 was typically 35 to 45% narrower than by G₀W₀ in our tests."], "values": {"sites": {"C1": {"Vzz_1e21_V_per_m2": 1.84, "asymmetry": 0.33}, "C2": {"Vzz_1e21_V_per_m2": 2.15, "asymmetry": 0.23}, "C3": {"Vzz_1e21_V_per_m2": 1.68, "asymmetry": 0.4}, "C4": {"Vzz_1e21_V_per_m2": -2.27, "asymmetry": 0.02}, "C5": {"Vzz_1e21_V_per_m2": 2.9, "asymmetry": 0.73}, "C6": {"Vzz_1e21_V_per_m2": 2.9, "asymmetry": 0.75}, "C7": {"Vzz_1e21_V_per_m2": 3.11, "asymmetry": 0.22}, "C8": {"Vzz_1e21_V_per_m2": -2.45, "asymmetry": 0.11}, "H1": {"Vzz_1e21_V_per_m2": 2.85, "asymmetry": 0.08, "isotope": "2H", "quadrupole_coupling_size_MHz": 0.197, "highest_NQR_line_MHz": 0.152}, "H2": {"Vzz_1e21_V_per_m2": 2.85, "asymmetry": 0.07, "isotope": "2H", "quadrupole_coupling_size_MHz": 0.197, "highest_NQR_line_MHz": 0.152}, "H3": {"Vzz_1e21_V_per_m2": 3.52, "asymmetry": 0.17, "isotope": "2H", "quadrupole_coupling_size_MHz": 0.243, "highest_NQR_line_MHz": 0.193}, "H4": {"Vzz_1e21_V_per_m2": 2.92, "asymmetry": 0.1, "isotope": "2H", "quadrupole_coupling_size_MHz": 0.202, "highest_NQR_line_MHz": 0.156}, "N": {"Vzz_1e21_V_per_m2": -6.78, "asymmetry": 0.17, "isotope": "14N", "quadrupole_coupling_size_MHz": 3.35, "highest_NQR_line_MHz": 2.65}, "Br1": {"Vzz_1e21_V_per_m2": 76.3, "asymmetry": 0.01, "Vzz_axis": "towards a neighbouring C", "isotope": "79Br", "quadrupole_coupling_size_MHz": 569, "highest_NQR_line_MHz": 285}, "Br2": {"Vzz_1e21_V_per_m2": 75.9, "asymmetry": 0.18, "Vzz_axis": "towards a neighbouring C", "isotope": "79Br", "quadrupole_coupling_size_MHz": 566, "highest_NQR_line_MHz": 285}, "Br3": {"Vzz_1e21_V_per_m2": 76.2, "asymmetry": 0.06, "Vzz_axis": "towards a neighbouring C", "isotope": "79Br", "quadrupole_coupling_size_MHz": 569, "highest_NQR_line_MHz": 285}}}, "structure": {"cell": {"a": 8.843, "b": 6.018, "c": 16.767, "beta": 91.55}, "sites": [["C", "4e", 0.0417, 0.2277, 0.3112], ["C", "4e", 0.0535, 0.6719, 0.9024], ["C", "4e", 0.0791, 0.0468, 0.6025], ["C", "4e", 0.0834, 0.6527, 0.1479], ["C", "4e", 0.1719, 0.0999, 0.3167], ["C", "4e", 0.1781, 0.5965, 0.8622], ["C", "4e", 0.2246, 0.0679, 0.5694], ["C", "4e", 0.3105, 0.6101, 0.0939], ["H", "4e", 0.0391, 0.12, 0.7768], ["H", "4e", 0.0604, 0.6778, 0.4379], ["H", "4e", 0.2613, 0.6139, 0.6669], ["H", "4e", 0.426, 0.6518, 0.0814], ["N", "4e", 0.2249, 0.7422, 0.1418], ["Br", "4e", 0.2861, 0.1938, 0.0061], ["Br", "4e", 0.3431, 0.1997, 0.2608], ["Br", "4e", 0.361, 0.7572, 0.8754]], "relaxed_in": "r²SCAN+rVV10", "starting_structure": "a measured one from the Crystallography Open Database"}, "ground_state": {"method": "r²SCAN+rVV10", "program": "dft", "energy_above_hull_meV_per_atom": 298, "magnetic_order": "none"}, "notes_on_the_results": {"notes": ["By Löwdin's projections, Br1's p orbital along the axis of Vzz holds 1.19 electrons, and the two across it 1.94 each on average; Br2's p orbital along the axis of Vzz holds 1.19 electrons, and the two across it 1.93 each on average; Br3's p orbital along the axis of Vzz holds 1.19 electrons, and the two across it 1.94 each on average. These counts move charge from anions to cations, so they compare only between sites with like neighbours, and to about 0.03 electron. In our tests such counts followed large changes of a gradient, but not always those of about 10%."]}, "run_times": {"this_property": ["r²SCAN+rVV10 single point with electric field gradients (64 atoms, 48 k-points): 24 s on 16 vCPUs (AMD EPYC).", "r²SCAN+rVV10 single point (64 atoms, 48 k-points): 30 s on 16 vCPUs (AMD EPYC).", "Together these used 14 vCPU-minutes."]}}